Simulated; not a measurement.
{"material": "amorphous Mg₇₀Cu₃₀", "nominal_atomic_percent": {"Cu": 30.0, "Mg": 70.0}, "how_its_cells_were_made": "The learned potential PET-MAD-S 1.6 cooled 6 melts of about 100 atoms (starting temperature 1300 to 1400 K) at 14 to 15 K/ps, with its pressure corrected to DFT's, to 45% of their starting temperature, and then to 300 K in a few ps. VASP, in r²SCAN at one k-point, without spin, then relaxed each glass's atoms and volume at 0 K. So fast a quench leaves more disorder than a real glass has, and the composition may really crystallise or unmix.", "cell": "Number 1 of 6. One cell's values scatter about the glass's.", "atoms_in_the_cell": {"Cu": 30, "Mg": 70}, "structure": {"method": "A learned potential's quench, relaxed in r²SCAN by VASP.", "cubic_cell_side_angstrom": 12.252, "positions_angstrom": {"Cu": [[11.57, 3.63, 4.34], [0.96, 2.38, 5.62], [9.06, 8.97, 11.39], [7.09, 5.62, 0.29], [1.79, 0.68, 9.55], [8.23, 6.67, 10.64], [10.63, 7.27, 10.45], [3.3, 0.58, 11.59], [9.9, 6.14, 3.65], [9.39, 2.74, 9.39], [10.88, 9.77, 9.85], [11.47, 8.87, 0.14], [2.44, 10.06, 6.33], [3.25, 2.3, 1.14], [1.3, 4.83, 5.48], [5.55, 5.96, 10.58], [2.17, 8.18, 8.06], [6.41, 3.12, 4.39], [6.19, 9.43, 8.43], [10.15, 8.52, 5.55], [4.38, 7.72, 9.05], [0.26, 0.62, 7.15], [9.43, 9.69, 1.6], [8.51, 8.26, 3.52], [7.1, 8.27, 1.39], [3.54, 8.58, 11.16], [9.79, 4.9, 11.48], [6.19, 11.89, 8.1], [6.86, 2.09, 8.91], [0.36, 3.49, 0.79]], "Mg": [[4.82, 4.04, 2.58], [7.58, 0.72, 4.65], [5.34, 11.21, 10.71], [1.55, 0.17, 4.42], [2.89, 9.64, 3.77], [7.61, 1.19, 11.15], [9.66, 10.68, 4.05], [4.98, 11.13, 5.67], [9.4, 7.03, 0.92], [11.58, 1.64, 2.48], [2.69, 12.04, 1.78], [8.26, 6.72, 5.75], [7.52, 3.11, 1.48], [10.15, 2.24, 12.05], [4.55, 1.2, 3.74], [7.37, 5.76, 2.9], [9.83, 5.45, 8.78], [0.58, 5.75, 8.4], [12.15, 6.02, 12.18], [0.03, 10.19, 5.3], [7.58, 9.75, 6.13], [5.7, 8.04, 3.71], [7.84, 3.88, 7.19], [8.26, 11.0, 9.57], [12.16, 10.87, 2.06], [2.95, 5.97, 10.37], [11.27, 8.28, 3.01], [5.7, 1.79, 6.6], [5.49, 0.73, 0.97], [1.82, 8.21, 1.15], [11.09, 5.85, 5.87], [2.36, 3.02, 10.96], [3.22, 6.26, 3.81], [4.59, 9.78, 1.07], [10.4, 11.34, 11.93], [7.48, 10.7, 0.27], [10.28, 10.82, 7.25], [4.82, 6.81, 0.89], [9.0, 3.51, 4.44], [2.51, 4.97, 0.98], [6.81, 10.59, 3.06], [5.68, 5.36, 5.51], [6.56, 6.62, 8.25], [0.89, 8.19, 10.35], [2.84, 0.47, 6.97], [1.83, 3.02, 8.03], [4.97, 4.1, 8.65], [0.35, 5.68, 3.04], [4.42, 1.31, 9.38], [11.08, 3.08, 7.22], [3.52, 3.39, 5.53], [8.66, 0.98, 7.47], [10.82, 0.96, 5.18], [1.79, 3.07, 3.17], [5.08, 3.58, 11.84], [11.59, 8.2, 7.76], [10.28, 4.33, 1.84], [3.7, 10.33, 8.65], [0.81, 10.67, 8.46], [6.33, 8.4, 10.96], [4.55, 8.34, 6.45], [7.52, 4.16, 10.37], [11.83, 3.61, 10.24], [8.87, 0.43, 1.95], [3.19, 5.88, 7.17], [1.27, 7.59, 5.57], [1.8, 10.68, 11.45], [8.85, 8.35, 8.6], [11.17, 0.63, 9.44], [0.68, 1.02, 12.13]]}}, "density": {"method": "The volume that VASP's r²SCAN gave after the learned potential's quench.", "known_error": "Against 31 measured amorphous metals it was 3% high on average, and its root-mean-square error in a change was 9%.", "g_per_cm3": 3.26}, "resistivity": {"method": "Calculated by the Kubo–Greenwood formula, in r²SCAN without spin, by our plane-wave PAW DFT code, at 500 eV on a shifted 3×3×3 mesh. The formula's delta function is broadened to a half-width of 0.1 eV at 1/e of its height. The conductivity is averaged over the axes. The structure is VASP's relaxed one, with no thermal motion, so the temperature enters only by the Fermi function. Spin–orbit coupling, localisation beyond the cell, and a real sample's impurities, voids and surfaces are left out.", "known_error": "It narrowly missed our bar on 93 measured amorphous metals with under 40% of Mn, Fe and Co. It was about 10% low on average, and the root-mean-square error of the logarithm was 26% (32% among films), against 53% for one constant. By a split made afterwards, the 71 that are based on transition metals give 21% against 28%, with 83% of clearly different pairs in the right order, where our bar is 85%. All ten that measure over 300 µΩ cm came out at 0.4 to 0.7 of that. Only one of the 93 held nitrogen, and none was a boride or phosphide of an early transition metal.", "cautions": ["Some of these results are doubtful; see the notes after them."], "at_300_k_microohm_cm": 79.1, "at_other_broadenings_microohm_cm": {"0.05 eV": 123.0, "0.2 eV": 68.0, "0.4 eV": 72.8}, "notes_on_the_results": {"cautions": ["In this cell, the program found no broadening at which the conductivity is level at 300 K.", "Halving or doubling the broadening changes it by over a fifth, so it isn't converged.", "Among the 16 checked alloys that were calculated at under 100 µΩ cm, one constant did nearly as well as this method (27% against 24%), and so good a conductor can need a larger cell."]}}, "density_of_states": {"method": "Our sums over the same levels, in r²SCAN without spin, by our plane-wave PAW DFT code, each broadened by exp(−x²/s²) with s = 0.15 eV, and counting both spins.", "known_error": "It wasn't checked against measurements. A measured Sommerfeld coefficient is larger than the bare one, by the electrons' coupling to vibrations and spins.", "at_the_fermi_level_per_ev_and_atom": 0.28}, "run_times": ["r²SCAN ground state and Kubo–Greenwood sums in our DFT code (100 atoms): 184 s on 16 vCPUs (AMD EPYC)."]}